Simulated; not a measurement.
{"pair": "In–Xe", "atomic_numbers": [49, 54], "series": ["Short-range repulsion between In and another atom", "Short-range repulsion between Xe and another atom"], "about": "The energy of two neutral atoms as they're pushed together, over that of the separate atoms in the same method. It sets how an ion scatters and slows in plasma etching, sputtering and implantation. Each value is that of the lowest electronic state found with the nuclei at rest. A real collision can be too fast to stay in that state, and can eject electrons, and in a solid the neighbours change the last few eV.", "method": "All-electron calculations in PySCF, spin-unrestricted, with scalar relativity (spin-free X2C), Gaussian nuclei, density fitting and no spin–orbit coupling. The basis is Dyall's uncontracted all-electron triple-zeta one, to which we added even-tempered diffuse functions, and d and f functions in its gaps. It has no counterpoise correction. Of the functionals, r²SCAN is the main one, and only ωB97M-V has a term for dispersion.", "search": "At each distance r²SCAN searched the spins and the numbers of filled σ, π, δ and φ orbitals, in the like double-zeta basis, with real orbitals and the symmetry C2v. It moved one electron at a time, tried the neighbouring distances' configurations and orbitals, and tried opposite spins on the two atoms. The other methods ranked up to twelve of its configurations within 2 eV of its lowest, in that basis. Its own lowest few and each of theirs were then run in the triple-zeta basis, where each method gives its lowest. They all start from r²SCAN's orbitals, so they can miss a state that it puts higher or lacks, as where Hartree–Fock would part the two spins further, or slide into another of the same symmetry. No solution's stability was tested, so one may be a saddle point, and too high. For each free atom, up to eight within 2 eV were run in every method. A d-block atom was also run from every high-spin filling of its s and d orbitals, and of their hybrids. Under about 100 eV, Hartree–Fock then made a like search of its own for the pair, and gives the lower of its two results. MP2 and CCSD(T) weren't run on that search's states.", "correlated_methods": "CCSD(T) is unrestricted MP2 in the triple-zeta basis, plus the difference between CCSD(T) and MP2 in the double-zeta one, without its highest empty orbitals. For the pair it's the lowest over the configurations that are lowest in r²SCAN, ωB97M-V or MP2. A run with an amplitude over 0.6 has broken down, and isn't counted, for the pair or for an atom. CCSD(T) also needs the same Hartree–Fock determinant in both bases. So under 100 eV it isn't given where a jump in the difference between their MP2 correlation energies suggests otherwise, as at about 0.2% of points. MP2 and CCSD(T) correlate the outer 21 of the 103 electrons, and are given only at distances where a gap still lies between those and the rest. In MP2 tests of four heavy pairs that freeze shallow shells, that raised the repulsion by up to 4% at 20 to 110 eV, and by up to 16% at a few eV.", "formulas": "ZBL, Kr–C and Molière aren't calculations of this pair. They're the general screened Coulomb formulas that simulators of sputtering and implantation use, with the last two on Firsov's screening length, as in SDTrimSP's manual (Mutzke et al., report IPP 2019-02).", "numerical_checks": "A sample of 89 pairs was searched again, about twice as widely. Atoms with open d shells are the hardest to search, and there is one such atom in 39 of those pairs, and two in 14. Of the sample's 1845 distances, the second search was over 0.05 eV lower at 5 (at worst by 0.08 eV, for Mg–La at 2.2 Å, or 4% of its energy of 2.11 eV), and the first at 4 (at worst by 0.12 eV, for Br–Zr at 2 Å, or 7.1% of its energy of -1.67 eV). At 24 test geometries of 12 pairs, a much finer grid, exact integrals on the same density, and dropping fewer nearly dependent functions each moved r²SCAN's repulsion by at most 0.004 eV, and at most 0.7%.", "lab_check": "This sort of pair hasn't been checked against measurements, which we have only for pairs of noble gases. Pairs of noble gases missed our check against 26 curves of 14 pairs, which were fitted to the scattering of fast beams between 1954 and 1974, and mostly come from one review (Leonas, Sov. Phys. Usp. 15, 266 (1973)). At the middles of those curves, from 0.4 to 78 eV, r²SCAN's closest approach is off by a mean 5.4% (the mark was 5%, the signed mean is +3.7% and the worst 13%), CCSD(T)'s by 5.4% and the ZBL formula's by 9.7%. In its changes between pairs, of a mean 0.61 Å, r²SCAN is off by 21% (the mark was a third), with the right sign in 219 of the 222 over 0.1 Å.", "doubts": ["Some of these results are doubtful; see the notes after them."], "free_atoms_in_r²SCAN": {"In": {"spin": 1, "highest_filled_level_eV": -3.06}, "Xe": {"spin": 0, "highest_filled_level_eV": -8.59}}, "energies_eV": [{"distance_Å": 0.35, "r²SCAN": 9599.5, "LDA": 9572.7, "PBE0": 9593.5, "ωB97M-V": 9599.5, "Hartree–Fock": 9614.4, "ZBL": 10031.0, "Kr–C": 9214.3, "Molière": 10444.8}, {"distance_Å": 0.4, "r²SCAN": 6714.8, "LDA": 6692.9, "PBE0": 6711.2, "ωB97M-V": 6716.1, "Hartree–Fock": 6731.3, "ZBL": 6911.2, "Kr–C": 6301.3, "Molière": 7470.6}, {"distance_Å": 0.45, "r²SCAN": 4865.7, "LDA": 4845.0, "PBE0": 4863.0, "ωB97M-V": 4867.5, "Hartree–Fock": 4886.8, "MP2": 4880.8, "CCSD(T)": 4882.2, "ZBL": 4896.4, "Kr–C": 4425.2, "Molière": 5457.3}, {"distance_Å": 0.5, "r²SCAN": 3602.8, "LDA": 3583.9, "PBE0": 3600.6, "ωB97M-V": 3604.8, "Hartree–Fock": 3625.2, "MP2": 3617.2, "CCSD(T)": 3619.1, "ZBL": 3548.3, "Kr–C": 3176.8, "Molière": 4048.9}, {"distance_Å": 0.6, "r²SCAN": 2034.8, "LDA": 2020.2, "PBE0": 2034.1, "ωB97M-V": 2038.0, "Hartree–Fock": 2056.0, "MP2": 2047.6, "CCSD(T)": 2049.4, "ZBL": 1963.9, "Kr–C": 1725.4, "Molière": 2303.3}, {"distance_Å": 0.7, "r²SCAN": 1198.0, "LDA": 1186.6, "PBE0": 1197.6, "ωB97M-V": 1200.7, "Hartree–Fock": 1214.7, "MP2": 1206.4, "CCSD(T)": 1208.9, "ZBL": 1145.8, "Kr–C": 988.3, "Molière": 1351.1}, {"distance_Å": 0.8, "r²SCAN": 756.9, "LDA": 747.7, "PBE0": 756.7, "ωB97M-V": 759.4, "Hartree–Fock": 771.6, "MP2": 764.3, "CCSD(T)": 765.9, "ZBL": 695.2, "Kr–C": 588.2, "Molière": 809.7}, {"distance_Å": 0.9, "r²SCAN": 483.6, "LDA": 476.3, "PBE0": 483.2, "ωB97M-V": 485.2, "Hartree–Fock": 495.1, "MP2": 488.8, "CCSD(T)": 490.3, "ZBL": 435.2, "Kr–C": 359.9, "Molière": 493.1}, {"distance_Å": 1.0, "r²SCAN": 308.9, "LDA": 303.5, "PBE0": 308.6, "ωB97M-V": 310.1, "Hartree–Fock": 316.7, "MP2": 312.6, "CCSD(T)": 313.4, "ZBL": 279.6, "Kr–C": 224.8, "Molière": 304.0}, {"distance_Å": 1.1, "r²SCAN": 200.3, "LDA": 196.2, "PBE0": 200.0, "ωB97M-V": 201.1, "Hartree–Fock": 205.6, "MP2": 202.5, "CCSD(T)": 203.2, "ZBL": 183.8, "Kr–C": 142.6, "Molière": 189.4}, {"distance_Å": 1.2, "r²SCAN": 132.9, "LDA": 129.7, "PBE0": 132.8, "ωB97M-V": 133.5, "Hartree–Fock": 136.9, "MP2": 134.2, "CCSD(T)": 134.8, "ZBL": 123.3, "Kr–C": 91.51, "Molière": 118.9}, {"distance_Å": 1.3, "r²SCAN": 90.34, "LDA": 87.74, "PBE0": 90.24, "ωB97M-V": 90.8, "Hartree–Fock": 93.5, "MP2": 91.06, "CCSD(T)": 91.57, "ZBL": 84.21, "Kr–C": 59.27, "Molière": 75.22}, {"distance_Å": 1.4, "r²SCAN": 62.65, "LDA": 60.46, "PBE0": 62.6, "ωB97M-V": 63.02, "Hartree–Fock": 65.34, "MP2": 63.07, "CCSD(T)": 63.55, "ZBL": 58.52, "Kr–C": 38.67, "Molière": 47.86}, {"distance_Å": 1.5, "r²SCAN": 44.09, "LDA": 42.2, "PBE0": 44.06, "ωB97M-V": 44.39, "Hartree–Fock": 46.45, "MP2": 44.35, "CCSD(T)": 44.8, "ZBL": 41.29, "Kr–C": 25.39, "Molière": 30.6}, {"distance_Å": 1.6, "r²SCAN": 31.33, "LDA": 29.68, "PBE0": 31.31, "ωB97M-V": 31.57, "Hartree–Fock": 33.42, "MP2": 31.51, "CCSD(T)": 31.91, "ZBL": 29.54, "Kr–C": 16.75, "Molière": 19.66}, {"distance_Å": 1.8, "r²SCAN": 16.05, "LDA": 14.8, "PBE0": 16.06, "ωB97M-V": 16.22, "Hartree–Fock": 17.7, "MP2": 16.19, "CCSD(T)": 16.49, "ZBL": 15.67, "Kr–C": 7.379, "Molière": 8.203}, {"distance_Å": 2.0, "r²SCAN": 8.295, "LDA": 7.361, "PBE0": 8.335, "ωB97M-V": 8.435, "Hartree–Fock": 9.591, "MP2": 8.436, "CCSD(T)": 8.65, "ZBL": 8.642, "Kr–C": 3.294, "Molière": 3.466}, {"distance_Å": 2.2, "r²SCAN": 4.29, "LDA": 3.585, "PBE0": 4.346, "ωB97M-V": 4.416, "Hartree–Fock": 5.322, "MP2": 4.432, "CCSD(T)": 4.581, "ZBL": 4.91, "Kr–C": 1.486, "Molière": 1.479}, {"distance_Å": 2.4, "r²SCAN": 2.193, "LDA": 1.652, "PBE0": 2.255, "ωB97M-V": 2.307, "Hartree–Fock": 3.025, "MP2": 2.323, "CCSD(T)": 2.433, "ZBL": 2.853, "Kr–C": 0.676, "Molière": 0.636}, {"distance_Å": 2.6, "r²SCAN": 1.087, "LDA": 0.667, "PBE0": 1.145, "ωB97M-V": 1.183, "Hartree–Fock": 1.755, "MP2": 1.192, "CCSD(T)": 1.278, "ZBL": 1.686, "Kr–C": 0.31, "Molière": 0.276}, {"distance_Å": 2.8, "r²SCAN": 0.507, "LDA": 0.177, "PBE0": 0.557, "ωB97M-V": 0.578, "Hartree–Fock": 1.034, "MP2": 0.581, "CCSD(T)": 0.651, "ZBL": 1.009, "Kr–C": 0.143, "Molière": 0.12}, {"distance_Å": 3.0, "r²SCAN": 0.209, "LDA": -0.05, "PBE0": 0.249, "ωB97M-V": 0.255, "Hartree–Fock": 0.614, "MP2": 0.254, "CCSD(T)": 0.311, "ZBL": 0.61, "Kr–C": 0.066, "Molière": 0.053}, {"distance_Å": 3.25, "r²SCAN": 0.039, "LDA": -0.149, "PBE0": 0.069, "ωB97M-V": 0.06, "Hartree–Fock": 0.321, "MP2": 0.056, "CCSD(T)": 0.1, "ZBL": 0.328, "Kr–C": 0.025, "Molière": 0.019}, {"distance_Å": 3.5, "r²SCAN": -0.023, "LDA": -0.158, "PBE0": -0.001, "ωB97M-V": -0.019, "Hartree–Fock": 0.167, "MP2": -0.023, "CCSD(T)": 0.009, "ZBL": 0.178, "Kr–C": 0.01, "Molière": 0.007}], "closest_approach": {"about": "The turning point of a head-on collision with that energy in the centre-of-mass frame, by interpolating each method's energies.", "values": [{"energy_eV": 1, "distance_Å": {"r²SCAN": 2.623, "LDA": 2.516, "PBE0": 2.639, "ωB97M-V": 2.649, "Hartree–Fock": 2.813, "MP2": 2.651, "CCSD(T)": 2.674, "ZBL": 2.804, "Kr–C": 2.3, "Molière": 2.293}, "formulas'_errors_in_%_of_r²SCAN's_distance": {"ZBL": 6.9, "Kr–C": -12.3, "Molière": -12.6}, "of_the_methods_but_Hartree–Fock": {"spread_in_%_of_r²SCAN's_distance": 6.0, "against_ZBL": "all stop the atoms closer together"}}, {"energy_eV": 3, "distance_Å": {"r²SCAN": 2.307, "LDA": 2.248, "PBE0": 2.313, "ωB97M-V": 2.319, "Hartree–Fock": 2.403, "MP2": 2.321, "CCSD(T)": 2.334, "ZBL": 2.381, "Kr–C": 2.023, "Molière": 2.034}, "formulas'_errors_in_%_of_r²SCAN's_distance": {"ZBL": 3.2, "Kr–C": -12.3, "Molière": -11.9}, "of_the_methods_but_Hartree–Fock": {"spread_in_%_of_r²SCAN's_distance": 3.7, "against_ZBL": "all stop the atoms closer together"}}, {"energy_eV": 10, "distance_Å": {"r²SCAN": 1.943, "LDA": 1.913, "PBE0": 1.944, "ωB97M-V": 1.948, "Hartree–Fock": 1.986, "MP2": 1.947, "CCSD(T)": 1.955, "ZBL": 1.95, "Kr–C": 1.725, "Molière": 1.754}, "formulas'_errors_in_%_of_r²SCAN's_distance": {"ZBL": 0.3, "Kr–C": -11.2, "Molière": -9.7}, "of_the_methods_but_Hartree–Fock": {"spread_in_%_of_r²SCAN's_distance": 2.2, "against_ZBL": "they disagree on the sign"}}, {"energy_eV": 30, "distance_Å": {"r²SCAN": 1.613, "LDA": 1.597, "PBE0": 1.613, "ωB97M-V": 1.615, "Hartree–Fock": 1.633, "MP2": 1.614, "CCSD(T)": 1.618, "ZBL": 1.595, "Kr–C": 1.46, "Molière": 1.504}, "formulas'_errors_in_%_of_r²SCAN's_distance": {"ZBL": -1.1, "Kr–C": -9.5, "Molière": -6.7}, "of_the_methods_but_Hartree–Fock": {"spread_in_%_of_r²SCAN's_distance": 1.3, "against_ZBL": "all stop the atoms farther apart"}}, {"energy_eV": 100, "distance_Å": {"r²SCAN": 1.273, "LDA": 1.266, "PBE0": 1.273, "ωB97M-V": 1.274, "Hartree–Fock": 1.282, "MP2": 1.275, "CCSD(T)": 1.277, "ZBL": 1.254, "Kr–C": 1.18, "Molière": 1.238}, "formulas'_errors_in_%_of_r²SCAN's_distance": {"ZBL": -1.5, "Kr–C": -7.3, "Molière": -2.8}, "of_the_methods_but_Hartree–Fock": {"spread_in_%_of_r²SCAN's_distance": 0.8, "against_ZBL": "all stop the atoms farther apart"}}, {"energy_eV": 300, "distance_Å": {"r²SCAN": 1.007, "LDA": 1.003, "PBE0": 1.006, "ωB97M-V": 1.008, "Hartree–Fock": 1.012, "MP2": 1.009, "CCSD(T)": 1.01, "ZBL": 0.984, "Kr–C": 0.938, "Molière": 1.003}, "formulas'_errors_in_%_of_r²SCAN's_distance": {"ZBL": -2.3, "Kr–C": -6.8, "Molière": -0.4}, "of_the_methods_but_Hartree–Fock": {"spread_in_%_of_r²SCAN's_distance": 0.7, "against_ZBL": "all stop the atoms farther apart"}}, {"energy_eV": 1000, "distance_Å": {"r²SCAN": 0.738, "LDA": 0.736, "PBE0": 0.738, "ωB97M-V": 0.739, "Hartree–Fock": 0.742, "MP2": 0.74, "CCSD(T)": 0.74, "ZBL": 0.727, "Kr–C": 0.698, "Molière": 0.758}, "formulas'_errors_in_%_of_r²SCAN's_distance": {"ZBL": -1.6, "Kr–C": -5.5, "Molière": 2.7}, "of_the_methods_but_Hartree–Fock": {"spread_in_%_of_r²SCAN's_distance": 0.6, "against_ZBL": "all stop the atoms farther apart"}}, {"energy_eV": 3000, "distance_Å": {"r²SCAN": 0.531, "LDA": 0.53, "PBE0": 0.531, "ωB97M-V": 0.531, "Hartree–Fock": 0.532, "MP2": 0.532, "CCSD(T)": 0.532, "ZBL": 0.527, "Kr–C": 0.509, "Molière": 0.552}, "formulas'_errors_in_%_of_r²SCAN's_distance": {"ZBL": -0.7, "Kr–C": -4.2, "Molière": 4.0}, "of_the_methods_but_Hartree–Fock": {"spread_in_%_of_r²SCAN's_distance": 0.4, "against_ZBL": "all stop the atoms farther apart"}}]}, "momentum_transfer_cross_section": {"about": "The classical scattering integral of 1 − cos θ over the impact area, at that energy in the centre-of-mass frame, by our own quadrature. A calculated curve counts only where it's positive, so the pair's attraction is left out. The nuclear stopping is the energy that the moving atom loses to one at rest, integrated over the impact area, and so is that area times half its loss in a head-on collision. It's for the elements' mean masses, and leaves out electronic stopping.", "values": [{"energy_eV": 100, "area_Å²": {"r²SCAN": 5.88, "LDA": 5.81, "PBE0": 5.88, "ωB97M-V": 5.89, "Hartree–Fock": 5.97, "MP2": 5.89, "CCSD(T)": 5.91, "ZBL": 5.7, "Kr–C": 4.97, "Molière": 5.4}, "formulas'_errors_in_%_of_r²SCAN's_area": {"ZBL": -3.1, "Kr–C": -15.4, "Molière": -8.1}, "nuclear_stopping": {"In on Xe": {"energy_in_the_laboratory_eV": 187, "eV_Å²": {"r²SCAN": 549.0, "ZBL": 532.0}}, "Xe on In": {"energy_in_the_laboratory_eV": 214, "eV_Å²": {"r²SCAN": 627.0, "ZBL": 608.0}}}}, {"energy_eV": 300, "area_Å²": {"r²SCAN": 3.72, "LDA": 3.69, "PBE0": 3.71, "ωB97M-V": 3.72, "Hartree–Fock": 3.75, "MP2": 3.73, "CCSD(T)": 3.74, "ZBL": 3.57, "Kr–C": 3.23, "Molière": 3.64}, "formulas'_errors_in_%_of_r²SCAN's_area": {"ZBL": -3.9, "Kr–C": -13.1, "Molière": -2.1}, "nuclear_stopping": {"In on Xe": {"energy_in_the_laboratory_eV": 562, "eV_Å²": {"r²SCAN": 1040.0, "ZBL": 1000.0}}, "Xe on In": {"energy_in_the_laboratory_eV": 643, "eV_Å²": {"r²SCAN": 1190.0, "ZBL": 1140.0}}}}, {"energy_eV": 1000, "area_Å²": {"r²SCAN": 2.11, "LDA": 2.09, "PBE0": 2.11, "ωB97M-V": 2.11, "Hartree–Fock": 2.13, "MP2": 2.12, "CCSD(T)": 2.12, "ZBL": 2.01, "Kr–C": 1.85, "Molière": 2.17}, "formulas'_errors_in_%_of_r²SCAN's_area": {"ZBL": -4.6, "Kr–C": -12.2, "Molière": 2.8}, "nuclear_stopping": {"In on Xe": {"energy_in_the_laboratory_eV": 1875, "eV_Å²": {"r²SCAN": 1970.0, "ZBL": 1880.0}}, "Xe on In": {"energy_in_the_laboratory_eV": 2143, "eV_Å²": {"r²SCAN": 2250.0, "ZBL": 2150.0}}}}, {"energy_eV": 3000, "area_Å²": {"r²SCAN": 1.13, "LDA": 1.12, "PBE0": 1.13, "ωB97M-V": 1.13, "Hartree–Fock": 1.13, "MP2": 1.13, "CCSD(T)": 1.13, "ZBL": 1.1, "Kr–C": 1.02, "Molière": 1.21}, "formulas'_errors_in_%_of_r²SCAN's_area": {"ZBL": -2.3, "Kr–C": -9.3, "Molière": 7.7}, "nuclear_stopping": {"In on Xe": {"energy_in_the_laboratory_eV": 5624, "eV_Å²": {"r²SCAN": 3150.0, "ZBL": 3080.0}}, "Xe on In": {"energy_in_the_laboratory_eV": 6430, "eV_Å²": {"r²SCAN": 3610.0, "ZBL": 3520.0}}}}]}, "electronic_states": {"about": "In r²SCAN. The screening is the energy as a share of the bare nuclei's repulsion. The spin is the excess of electrons with one spin over those with the other, or 2S. Where S² is well over S(S + 1), the determinant mixes several spin states, and its spin needn't be the true ground state's. Other methods' spins are given where their lowest configuration's differs. A dipole is positive if the second atom's end is. The next configuration's energy is over the lowest's, and is given only where one that was run lies within 1 eV. It has to differ in its numbers of σ, π, δ or φ electrons, or of doubly filled orbitals.", "values": [{"distance_Å": 0.35, "screening": 0.0882, "electrons": "38 σ, 41 π, 20 δ, 4 φ", "spin": 1, "S²": 0.75, "highest_filled_level_eV": -1.41, "dipole_D": 3.2, "next_configuration_eV": 0.36, "starts_tried": 7}, {"distance_Å": 0.4, "screening": 0.0705, "electrons": "38 σ, 41 π, 20 δ, 4 φ", "spin": 1, "S²": 0.75, "highest_filled_level_eV": -1.68, "dipole_D": 3.64, "starts_tried": 7}, {"distance_Å": 0.45, "screening": 0.0575, "electrons": "38 σ, 41 π, 20 δ, 4 φ", "spin": 1, "S²": 0.75, "highest_filled_level_eV": -3.5, "dipole_D": 1.72, "starts_tried": 12}, {"distance_Å": 0.5, "screening": 0.0473, "electrons": "38 σ, 41 π, 20 δ, 4 φ", "spin": 1, "S²": 0.76, "highest_filled_level_eV": -4.97, "dipole_D": 1.53, "next_configuration_eV": 0.53, "starts_tried": 17}, {"distance_Å": 0.6, "screening": 0.032, "electrons": "38 σ, 44 π, 20 δ, 1 φ", "spin": 1, "S²": 1.91, "highest_filled_level_eV": -5.3, "dipole_D": -0.19, "spin_in_other_methods": {"MP2": 3}, "next_configuration_eV": 0.65, "starts_tried": 32}, {"distance_Å": 0.7, "screening": 0.022, "electrons": "39 σ, 46 π, 18 δ", "spin": 5, "S²": 8.75, "highest_filled_level_eV": -4.42, "dipole_D": 0.75, "spin_in_other_methods": {"LDA": 1, "MP2": 1}, "next_configuration_eV": 0.22, "starts_tried": 28}, {"distance_Å": 0.8, "screening": 0.0159, "electrons": "41 σ, 45 π, 17 δ", "spin": 3, "S²": 3.77, "highest_filled_level_eV": -3.02, "dipole_D": -2.56, "spin_in_other_methods": {"Hartree–Fock": 5}, "next_configuration_eV": 0.17, "starts_tried": 27}, {"distance_Å": 0.9, "screening": 0.0114, "electrons": "43 σ, 44 π, 16 δ", "spin": 1, "S²": 0.76, "highest_filled_level_eV": -2.25, "dipole_D": 1.2, "next_configuration_eV": 0.17, "starts_tried": 22}, {"distance_Å": 1.0, "screening": 0.00811, "electrons": "42 σ, 45 π, 16 δ", "spin": 1, "S²": 0.77, "highest_filled_level_eV": -2.17, "dipole_D": 2.25, "next_configuration_eV": 0.64, "starts_tried": 16}, {"distance_Å": 1.1, "screening": 0.00578, "electrons": "42 σ, 45 π, 16 δ", "spin": 1, "S²": 0.76, "highest_filled_level_eV": -2.35, "dipole_D": 3.25, "starts_tried": 13}, {"distance_Å": 1.2, "screening": 0.00419, "electrons": "42 σ, 45 π, 16 δ", "spin": 1, "S²": 0.76, "highest_filled_level_eV": -2.5, "dipole_D": 3.84, "starts_tried": 13}, {"distance_Å": 1.3, "screening": 0.00308, "electrons": "42 σ, 45 π, 16 δ", "spin": 1, "S²": 0.76, "highest_filled_level_eV": -2.6, "dipole_D": 4.21, "starts_tried": 13}, {"distance_Å": 1.4, "screening": 0.0023, "electrons": "42 σ, 45 π, 16 δ", "spin": 1, "S²": 0.76, "highest_filled_level_eV": -2.66, "dipole_D": 4.48, "starts_tried": 12}, {"distance_Å": 1.5, "screening": 0.00174, "electrons": "42 σ, 45 π, 16 δ", "spin": 1, "S²": 0.76, "highest_filled_level_eV": -2.69, "dipole_D": 4.7, "starts_tried": 12}, {"distance_Å": 1.6, "screening": 0.00132, "electrons": "42 σ, 45 π, 16 δ", "spin": 1, "S²": 0.76, "highest_filled_level_eV": -2.71, "dipole_D": 4.85, "starts_tried": 12}, {"distance_Å": 1.8, "screening": 0.000758, "electrons": "42 σ, 45 π, 16 δ", "spin": 1, "S²": 0.76, "highest_filled_level_eV": -2.7, "dipole_D": 4.93, "starts_tried": 12}, {"distance_Å": 2.0, "screening": 0.000435, "electrons": "42 σ, 45 π, 16 δ", "spin": 1, "S²": 0.76, "highest_filled_level_eV": -2.69, "dipole_D": 4.7, "starts_tried": 11}, {"distance_Å": 2.2, "screening": 0.000248, "electrons": "42 σ, 45 π, 16 δ", "spin": 1, "S²": 0.76, "highest_filled_level_eV": -2.69, "dipole_D": 4.22, "starts_tried": 9}, {"distance_Å": 2.4, "screening": 0.000138, "electrons": "42 σ, 45 π, 16 δ", "spin": 1, "S²": 0.76, "highest_filled_level_eV": -2.72, "dipole_D": 3.62, "starts_tried": 7}, {"distance_Å": 2.6, "screening": 7.42e-05, "electrons": "42 σ, 45 π, 16 δ", "spin": 1, "S²": 0.76, "highest_filled_level_eV": -2.76, "dipole_D": 2.99, "starts_tried": 6}, {"distance_Å": 2.8, "screening": 3.72e-05, "electrons": "42 σ, 45 π, 16 δ", "spin": 1, "S²": 0.76, "highest_filled_level_eV": -2.8, "dipole_D": 2.4, "starts_tried": 6}, {"distance_Å": 3.0, "screening": 1.64e-05, "electrons": "42 σ, 45 π, 16 δ", "spin": 1, "S²": 0.76, "highest_filled_level_eV": -2.85, "dipole_D": 1.87, "next_configuration_eV": 0.96, "starts_tried": 6}, {"distance_Å": 3.25, "screening": 3.34e-06, "electrons": "42 σ, 45 π, 16 δ", "spin": 1, "S²": 0.76, "highest_filled_level_eV": -2.91, "dipole_D": 1.33, "next_configuration_eV": 0.64, "starts_tried": 6}, {"distance_Å": 3.5, "screening": -2.07e-06, "electrons": "42 σ, 45 π, 16 δ", "spin": 1, "S²": 0.76, "highest_filled_level_eV": -2.96, "dipole_D": 0.92, "next_configuration_eV": 0.4, "starts_tried": 6}]}, "convergence_with_the_basis": [{"distance_Å": 0.5, "r²SCAN_eV": {"double_zeta": 3651.1, "triple_zeta": 3602.8, "quadruple_zeta": 3574.8}, "triple_over_quadruple_in_%": 0.8}, {"distance_Å": 1.0, "r²SCAN_eV": {"double_zeta": 313.8, "triple_zeta": 308.9, "quadruple_zeta": 307.9}, "triple_over_quadruple_in_%": 0.3}, {"distance_Å": 1.6, "r²SCAN_eV": {"double_zeta": 31.78, "triple_zeta": 31.33, "quadruple_zeta": 31.09}, "triple_over_quadruple_in_%": 0.8}, {"distance_Å": 2.4, "r²SCAN_eV": {"double_zeta": 2.235, "triple_zeta": 2.193, "quadruple_zeta": 2.171}, "triple_over_quadruple_in_%": 1.0}], "against_VASP": {"about": "How close VASP's PAW files can come. These are other runs than those above: r²SCAN without spin and with Fermi smearing of 0.3 eV, for the pair and its atoms, so that both codes treat spin and occupations alike. The values are free energies. VASP had its PBE-made files, a cubic box of 11 Å and the stated cutoff. Its error is against PySCF with all electrons, and includes those of its frozen cores, its overlapping spheres, its cutoff and its box, and that of PySCF's basis. The box's reached 3.5% in tests with Cs, at 3 eV. VASP's error is given as a percentage only where the all-electron repulsion is over 3 eV. A null is a run that didn't converge or finish, as VASP's may not where its spheres overlap far.", "values": [{"distance_Å": 1.1, "all_electrons_eV": 200.3, "VASP_eV": {"In and Xe at 400 eV": 112.0, "In_d and Xe at 400 eV": 245.8, "In_sv_GW and Xe_sv_GW at 900 eV": 212.1}, "error_in_%": {"In and Xe at 400 eV": -44.1, "In_d and Xe at 400 eV": 22.7, "In_sv_GW and Xe_sv_GW at 900 eV": 5.9}}, {"distance_Å": 1.2, "all_electrons_eV": 132.9, "VASP_eV": {"In and Xe at 400 eV": 89.65, "In_d and Xe at 400 eV": 169.3, "In_sv_GW and Xe_sv_GW at 900 eV": 141.3}, "error_in_%": {"In and Xe at 400 eV": -32.5, "In_d and Xe at 400 eV": 27.4, "In_sv_GW and Xe_sv_GW at 900 eV": 6.3}}, {"distance_Å": 1.3, "all_electrons_eV": 90.34, "VASP_eV": {"In and Xe at 400 eV": 71.03, "In_d and Xe at 400 eV": 115.3, "In_sv_GW and Xe_sv_GW at 900 eV": 95.98}, "error_in_%": {"In and Xe at 400 eV": -21.4, "In_d and Xe at 400 eV": 27.7, "In_sv_GW and Xe_sv_GW at 900 eV": 6.3}}, {"distance_Å": 1.4, "all_electrons_eV": 62.65, "VASP_eV": {"In and Xe at 400 eV": 55.63, "In_d and Xe at 400 eV": 78.14, "In_sv_GW and Xe_sv_GW at 900 eV": 65.57}, "error_in_%": {"In and Xe at 400 eV": -11.2, "In_d and Xe at 400 eV": 24.7, "In_sv_GW and Xe_sv_GW at 900 eV": 4.7}}, {"distance_Å": 1.5, "all_electrons_eV": 44.09, "VASP_eV": {"In and Xe at 400 eV": 43.02, "In_d and Xe at 400 eV": 52.95, "In_sv_GW and Xe_sv_GW at 900 eV": 45.18}, "error_in_%": {"In and Xe at 400 eV": -2.4, "In_d and Xe at 400 eV": 20.1, "In_sv_GW and Xe_sv_GW at 900 eV": 2.5}}, {"distance_Å": 1.6, "all_electrons_eV": 31.33, "VASP_eV": {"In and Xe at 400 eV": 32.79, "In_d and Xe at 400 eV": 36.08, "In_sv_GW and Xe_sv_GW at 900 eV": 31.57}, "error_in_%": {"In and Xe at 400 eV": 4.7, "In_d and Xe at 400 eV": 15.2, "In_sv_GW and Xe_sv_GW at 900 eV": 0.8}}, {"distance_Å": 1.8, "all_electrons_eV": 16.05, "VASP_eV": {"In and Xe at 400 eV": 18.15, "In_d and Xe at 400 eV": 17.34, "In_sv_GW and Xe_sv_GW at 900 eV": 15.97}, "error_in_%": {"In and Xe at 400 eV": 13.0, "In_d and Xe at 400 eV": 8.0, "In_sv_GW and Xe_sv_GW at 900 eV": -0.5}}, {"distance_Å": 2.0, "all_electrons_eV": 8.307, "VASP_eV": {"In and Xe at 400 eV": 9.528, "In_d and Xe at 400 eV": 8.73, "In_sv_GW and Xe_sv_GW at 900 eV": 8.248}, "error_in_%": {"In and Xe at 400 eV": 14.7, "In_d and Xe at 400 eV": 5.1, "In_sv_GW and Xe_sv_GW at 900 eV": -0.7}}, {"distance_Å": 2.2, "all_electrons_eV": 4.315, "VASP_eV": {"In and Xe at 400 eV": 4.888, "In_d and Xe at 400 eV": 4.498, "In_sv_GW and Xe_sv_GW at 900 eV": 4.282}, "error_in_%": {"In and Xe at 400 eV": 13.3, "In_d and Xe at 400 eV": 4.2, "In_sv_GW and Xe_sv_GW at 900 eV": -0.8}}, {"distance_Å": 2.4, "all_electrons_eV": 2.232, "VASP_eV": {"In and Xe at 400 eV": 2.477, "In_d and Xe at 400 eV": 2.328, "In_sv_GW and Xe_sv_GW at 900 eV": 2.215}}]}, "notes_on_the_results": {"doubts": ["At 0.6, 0.8 Å a coupled-cluster amplitude is over 0.25, so one determinant describes the pair poorly, and MP2 and CCSD(T) are less sure there."]}, "run_times": ["a free atom's levels in PySCF, in r²SCAN and then Hartree–Fock, to choose its frozen core, 2 runs (1 atoms): 3 to 4 s each on 16 vCPUs (AMD EPYC).", "all-electron runs of a free atom in PySCF: a search of its configurations in r²SCAN, and then LDA, PBE0, ωB97M-V, Hartree–Fock, MP2 and CCSD(T), 2 runs (1 atoms): 23 to 30 s each on 16 vCPUs (AMD EPYC).", "all-electron runs of the pair at each distance in PySCF: a search of its configurations in r²SCAN, and then LDA, PBE0, ωB97M-V, Hartree–Fock, MP2 and CCSD(T) (2 atoms): 8,922 s on 32 vCPUs (AMD EPYC).", "a search of the pair's configurations, in all-electron Hartree–Fock in PySCF (2 atoms): 762 s on 32 vCPUs (AMD EPYC).", "all-electron r²SCAN single points without spin in PySCF, of the pair and its atoms (2 atoms): 157 s on 16 vCPUs (AMD EPYC)."]}